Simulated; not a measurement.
{"formula": "Sr4ZrTi3O12", "space_group": "Pmmm", "property": "refractive index and optical absorption", "method": {"name": "r²SCAN by independent particles, moved to HSE06's gap, without excitons, local fields, phonons or spin–orbit coupling", "program": "dft", "known_error": "In our tests on 54 crystals with direct gaps over 1.2 eV, it missed the refractive index measured below the gap by 3% on average, while Abbe numbers were about a quarter too high, and absorption near the edge was often only half the measured."}, "notes": ["The onsets share the error of HSE06's gap. In our tests on 25 oxides of early transition metals to which it gave 2 to 4 eV, HSE06 missed the measured gap, mostly an edge of absorption, by 0.4 eV on average, and was usually too wide.", "The remaining notes are on the crystal's structure and ground state.", "The gap in r²SCAN is typically 20 to 30% too narrow, by our tests."], "values": {"refractive_index_at_long_wavelengths": 2.15, "electronic_permittivity": 4.64, "refractive_index_at_589_nm": 2.23, "birefringence_at_long_wavelengths": 0.005, "birefringence_at_589_nm": 0.003, "abbe_number": 21, "onset_of_direct_absorption_at_1_per_μm_eV": 3.96, "onset_above_band_gap_eV": 0.41, "onset_of_direct_absorption_at_10_per_μm_eV": 4.27, "direct_absorption_at_589_nm_per_μm": 0, "efficiency_of_an_ideal_solar_cell_0.5_μm_thick_by_direct_absorption_percent": 0.0}, "structure": {"cell": {"a": 3.988, "b": 5.601, "c": 11.208}, "sites": [["Sr", "1a", 0, 0, 0], ["Sr", "1c", 0, 0, 0.5], ["Sr", "2r", 0, 0.5, 0.2606], ["Zr", "1f", 0.5, 0.5, 0], ["Ti", "1h", 0.5, 0.5, 0.5], ["Ti", "2s", 0.5, 0, 0.2549], ["O", "1e", 0, 0.5, 0], ["O", "1g", 0, 0.5, 0.5], ["O", "2q", 0, 0, 0.2584], ["O", "4v", 0.5, 0.2395, 0.1314], ["O", "4v", 0.5, 0.2527, 0.3773]], "relaxed_in": "r²SCAN", "starting_structure": "a calculated one from the Materials Project"}, "ground_state": {"method": "r²SCAN", "program": "dft", "energy_above_hull_meV_per_atom": 26, "magnetic_order": "none"}, "notes_on_the_results": {"notes": ["Every transition is moved up by 1.09 eV, which makes the least direct gap 3.65 eV, as in HSE06. The band gap in HSE06 is 3.55 eV, and without phonons nothing is absorbed between the two.", "The transition across r²SCAN's least direct gap, at Γ, is forbidden or nearly so: its Kane energy 2|p|²/m is under 0.01 eV. The first transition at that point whose mean Kane energy is 1 eV or more lies 0.30 eV higher.", "Direct absorption that is under 1 per μm, but can still matter in a thick piece, begins at the least direct gap of 3.65 eV.", "The polarisations' onsets lie close together: their spread, from where one reaches 1 per μm to where all do, is 0.01 eV.", "Up to 11 eV, the mean ε₂, smoothed, has peaks of 6.2 at 5.6 eV and 4.6 at 9.8 eV."]}, "run_times": {"this_property": ["HSE06 single point with band energies (20 atoms, 32 k-points, bands at 5 k-points): 23 s on 16 vCPUs (AMD EPYC).", "r²SCAN single point with independent-particle optics, 2 runs (20 atoms, 64 k-points): 22 s (1 k-point for the optics, 71 empty bands) and 8.3 min (96 empty bands) on 4 vCPUs (AMD EPYC).", "Together these used 41 vCPU-minutes."]}}